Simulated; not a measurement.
{"formula": "Ca5(BO3)3F", "space_group": "Cm", "property": "Bader charges", "method": {"name": "r²SCAN, with Bader's analysis of the density", "program": "our DFT code", "known_error": "In our tests on over 100 crystals, our DFT code's and VASP's mean charges of an element differed by 0.01 e in the median, and by about 0.3 e at most, in perchlorates, where our DFT code's match a calculation with all the electrons."}, "notes": ["A Bader charge is not an oxidation state: in a salt it's usually smaller, and in an alloy it also counts how the atoms share the space.", "Our own script averages the atoms' charges, and gives any maximum of the density on a bond between two like atoms of a non-metal or metalloid to those atoms.", "The remaining notes are on the crystal's structure and ground state.", "The gap in r²SCAN is typically 20 to 30% too narrow, by our tests."], "values": {"mean_charges_e": {"Ca": 1.63, "B": 2.4, "O": -1.61, "F": -0.87}, "mean_basin_volumes_Å3": {"Ca": 11.9, "B": 1.6, "O": 16.1, "F": 16.8}}, "structure": {"cell": {"a": 8.122, "b": 16.041, "c": 3.534, "beta": 100.77}, "sites": [["Ca", "2a", 0, 0, 0], ["Ca", "4b", 0.1121, 0.3823, 0.2932], ["Ca", "4b", 0.2351, 0.1783, 0.6358], ["B", "2a", 0.3542, 0, 0.6757], ["B", "4b", 0.4194, 0.304, 0.0494], ["O", "2a", 0.1823, 0, 0.587], ["O", "4b", 0.057, 0.1453, 0.0601], ["O", "4b", 0.264, 0.3272, 0.8474], ["O", "4b", 0.4321, 0.2282, 0.2367], ["O", "4b", 0.4413, 0.0742, 0.721], ["F", "2a", 0.7952, 0, 0.3927]], "relaxed_in": "r²SCAN", "starting_structure": "a measured one from the Crystallography Open Database"}, "ground_state": {"method": "r²SCAN", "program": "our DFT code", "energy_above_hull_meV_per_atom": 4, "magnetic_order": "none"}, "run_times": {"this_property": ["Our DFT code, r²SCAN single point with Bader charges (18 atoms, 192 k-points): 9 s on 16 vCPUs (AMD EPYC)."]}}